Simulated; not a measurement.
{"formula": "Rb2LiGaCl6", "space_group": "P-3m1", "property": "electric field gradients and quadrupole couplings", "method": {"name": "r²SCAN+rVV10", "program": "dft", "known_error": "In our tests on 74 crystals, 83 quadrupole couplings of various elements lay typically 10% from the measured ones, and within 25% four times in five, though small ones can be far off."}, "notes": ["The gradients are for atoms at rest. Vzz is the tensor's principal value of largest size. A coupling is the size of eQVzz/h, for the isotope's tabulated quadrupole moment Q (Stone, IAEA, INDC(NDS)-0833, 2021).", "The remaining notes are on the crystal's structure and ground state.", "The gap of a halide in r²SCAN+rVV10 is typically 25 to 35% too narrow, by our tests."], "values": {"sites": {"Rb": {"Vzz_1e21_V_per_m2": 1.97, "asymmetry": 0.0, "isotope": "87Rb", "quadrupole_coupling_size_MHz": 6.36, "highest_NQR_line_MHz": 3.18}, "Li": {"Vzz_1e21_V_per_m2": 0.055, "asymmetry": 0.0, "isotope": "7Li", "quadrupole_coupling_size_MHz": 0.053, "highest_NQR_line_MHz": 0.027}, "Ga": {"Vzz_1e21_V_per_m2": -0.38, "asymmetry": 0.0, "isotope": "69Ga", "quadrupole_coupling_size_MHz": 1.56, "highest_NQR_line_MHz": 0.781}, "Cl": {"Vzz_1e21_V_per_m2": 12.0, "asymmetry": 0.18, "Vzz_axis": "towards a neighbouring Ga", "isotope": "35Cl", "quadrupole_coupling_size_MHz": 23.6, "highest_NQR_line_MHz": 11.9}}}, "structure": {"cell": {"a": 6.919, "c": 5.946}, "sites": [["Rb", "2d", "1/3", "2/3", 0.2561], ["Li", "1a", 0, 0, 0], ["Ga", "1b", 0, 0, 0.5], ["Cl", "6i", 0.1605, 0.8395, 0.7333]], "relaxed_in": "r²SCAN+rVV10", "starting_structure": "a calculated one from the Alexandria database"}, "ground_state": {"method": "r²SCAN+rVV10", "program": "dft", "energy_above_hull_meV_per_atom": 7, "magnetic_order": "none"}, "notes_on_the_results": {"notes": ["By Löwdin's projections, Cl's p orbital along the axis of Vzz holds 1.70 electrons, and the two across it 1.93 each on average. These counts move charge from anions to cations, so they compare only between sites with like neighbours, and to about 0.03 electron. In our tests such counts followed large changes of a gradient, but not always those of about 10%."]}, "run_times": {"this_property": ["r²SCAN+rVV10 single point with electric field gradients (10 atoms, 180 k-points): 18 s on 4 vCPUs (Intel Xeon).", "r²SCAN+rVV10 single point (10 atoms, 180 k-points): 20 s on 4 vCPUs (Intel Xeon).", "Together these used 2.5 vCPU-minutes."]}}